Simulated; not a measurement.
{"material": "amorphous Hf₀.₆Sc₀.₄O₁.₈ on InP", "family": "amorphous insulators on silicon, germanium and other cubic channels", "design": {"channel": "InP", "host": "Hf", "guest": "Sc", "share": 0.4, "nitrogen": 0}, "what": "one periodic stack of amorphous Hf₀.₆Sc₀.₄O₁.₈ and InP(001), with two interfaces", "formula": "Hf30In48Sc20O102P40", "method": "A stack is periodic, with two abrupt interfaces on InP(001), and has no native oxide, interlayer, hydrogen or fixed charge. Both of the channel's faces end in In. The insulator has just enough extra anions to take the electrons of the faces' cut bonds. The insulator was melted and quenched between the faces by the learned potential PET-MAD, with every mass set to 25 u, under restraints that keep the channel whole, its back bonds free of anions, the anions apart and the film unpolarised. Then r²SCAN relaxed it for up to about eight steps at one k-point, with the channel's inner planes held, and lined up the two sides by the potentials at their atoms. The insulator's edges are medians over 6 cells of the glass alone, which PET-MAD quenched and r²SCAN relaxed. They are from PBE0 with 1/ε∞ of exact exchange, in one snapshot of PET-MAD's zero-point and 300 K vibrations. The channel's edges are HSE06's at r²SCAN's lattice, with the valence edge raised as spin–orbit coupling raises r²SCAN's. The code is our DFT code, but for the channel's lattice and spin–orbit shift and the glass's ε∞, which are VASP's.", "check_against_measurements": {"summary": "This method failed its check, against internal photoemission from one group on 12 channels and photoemission from seven groups on silicon. Between channels, a change in the insulator's conduction edge over the channel's valence edge was 0.68 eV off (root mean square), where 0.5 was allowed and predicting no change gives 0.70. A change of insulator was 0.69 eV off for electrons, against 0.64, and 0.87 for holes, against 0.92. Without silica, both were about twice as far off as predicting no change. Against internal photoemission, the conduction edges of insulators other than silica lay 0.5 eV too low on silicon, on average, and 0.5 eV too high on germanium. Barriers for holes were 0.7 eV too high on average, and Al₂O₃'s and HfO₂'s on silicon 0.9 to 2.3 eV too high. Nine of the alloy channels weren't compared, SiGe among them. The channel's gap, which the barrier for electrons subtracts, is unchecked, as are the density, the permittivity and the bonds.", "properties": {}}, "caveats": ["The potential feels no long-range field, and it sets where the ions near the interface end up, and so the interface's dipole. Melting eight pairs again in r²SCAN moved their mean barriers by up to 0.7 eV, and the standard errors leave that out.", "A stack has a gap if r²SCAN gives it over 0.3 eV at its one k-point. The others are averaged in, and the mean is unsound if they are the majority.", "By our own rule, a cell is partly crystallised if its cations' strongest Bragg peak is over half a perfect crystal's. Glassy ones have 0.15 to 0.4 of it, and some lie between.", "The hybrid's gaps of these glasses can miss those of real films by about 2 eV either way. Silica's is 9.9 eV against a measured 8.9 (Afanas'ev and Stesmans, 2000)."], "this_stack": {"electron_barrier_ev": 2.751, "hole_barrier_ev": 1.994, "r2scan_gap_at_one_k_point_ev": 1.358}, "mean_of_all_stacks": {"electron_barrier_ev": 2.639, "hole_barrier_ev": 2.106, "percent_with_a_gap": 100.0}, "partly_crystallised": false, "strongest_bragg_peak_of_the_cations": 0.45, "mean_atom_of_the_channel_faces": {"bonds_to_insulator_anions": 2.25, "bonds_to_insulator_cations": 0.188, "bonds_along_the_face": 0.0, "share_with_under_four_bonds": 0.062}, "largest_force_left_ev_angstrom": 0.08, "quench_ps": 13.8, "structure_from_learned_potential": {"lattice_angstrom": [[11.81, 0.0, 0.0], [0.0, 11.81, 0.0], [0.0, 0.0, 30.846]], "sites_fractional": [["In", 0.0102, 0.9982, 0.4848], ["In", 0.2483, 0.23, 0.4912], ["In", 0.0096, 0.5098, 0.4882], ["In", 0.2376, 0.7581, 0.4756], ["In", 0.4766, 0.9709, 0.4856], ["In", 0.7633, 0.2719, 0.4764], ["In", 0.5171, 0.5452, 0.4847], ["In", 0.7639, 0.7536, 0.4698], ["P", 0.1358, 0.3738, 0.4408], ["P", 0.3775, 0.1209, 0.437], ["P", 0.1195, 0.8836, 0.4281], ["P", 0.3766, 0.6339, 0.4326], ["P", 0.6157, 0.3873, 0.4362], ["P", 0.8787, 0.1254, 0.4346], ["P", 0.6208, 0.8802, 0.433], ["P", 0.8876, 0.6164, 0.4304], ["In", 0.0061, 0.254, 0.3872], ["In", 0.2534, 0.0048, 0.3835], ["In", 0.0007, 0.7502, 0.3823], ["In", 0.2506, 0.4974, 0.3865], ["In", 0.499, 0.2513, 0.3862], ["In", 0.7526, 0.006, 0.3846], ["In", 0.5017, 0.753, 0.3827], ["In", 0.7498, 0.4993, 0.3842], ["P", 0.125, 0.125, 0.335], ["P", 0.375, 0.375, 0.335], ["P", 0.125, 0.625, 0.335], ["P", 0.375, 0.875, 0.335], ["P", 0.625, 0.125, 0.335], ["P", 0.875, 0.375, 0.335], ["P", 0.625, 0.625, 0.335], ["P", 0.875, 0.875, 0.335], ["In", 0.0, 0.0, 0.2871], ["In", 0.25, 0.25, 0.2871], ["In", 0.0, 0.5, 0.2871], ["In", 0.25, 0.75, 0.2871], ["In", 0.5, 0.0, 0.2871], ["In", 0.75, 0.25, 0.2871], ["In", 0.5, 0.5, 0.2871], ["In", 0.75, 0.75, 0.2871], ["P", 0.125, 0.375, 0.2393], ["P", 0.375, 0.125, 0.2393], ["P", 0.125, 0.875, 0.2393], ["P", 0.375, 0.625, 0.2393], ["P", 0.625, 0.375, 0.2393], ["P", 0.875, 0.125, 0.2393], ["P", 0.625, 0.875, 0.2393], ["P", 0.875, 0.625, 0.2393], ["In", 0.0, 0.25, 0.1914], ["In", 0.25, 0.0, 0.1914], ["In", 0.0, 0.75, 0.1914], ["In", 0.25, 0.5, 0.1914], ["In", 0.5, 0.25, 0.1914], ["In", 0.75, 0.0, 0.1914], ["In", 0.5, 0.75, 0.1914], ["In", 0.75, 0.5, 0.1914], ["P", 0.125, 0.125, 0.1436], ["P", 0.375, 0.375, 0.1436], ["P", 0.125, 0.625, 0.1436], ["P", 0.375, 0.875, 0.1436], ["P", 0.625, 0.125, 0.1436], ["P", 0.875, 0.375, 0.1436], ["P", 0.625, 0.625, 0.1436], ["P", 0.875, 0.875, 0.1436], ["In", 0.007, 0.9917, 0.0994], ["In", 0.2546, 0.2504, 0.0954], ["In", 0.0037, 0.4965, 0.0937], ["In", 0.2577, 0.7454, 0.0932], ["In", 0.5054, 0.9928, 0.0982], ["In", 0.7464, 0.2556, 0.0978], ["In", 0.5019, 0.5003, 0.0922], ["In", 0.7571, 0.7366, 0.0943], ["P", 0.1507, 0.3921, 0.0453], ["P", 0.376, 0.1122, 0.0523], ["P", 0.1209, 0.8705, 0.0489], ["P", 0.3958, 0.6355, 0.0413], ["P", 0.6221, 0.3609, 0.0424], ["P", 0.893, 0.136, 0.0585], ["P", 0.6347, 0.873, 0.0505], ["P", 0.8618, 0.5942, 0.0412], ["In", 0.0361, 0.2401, 0.0111], ["In", 0.2484, 0.0004, 0.003], ["In", 0.0006, 0.7294, 0.0084], ["In", 0.258, 0.5334, 0.9904], ["In", 0.5007, 0.2164, 0.9994], ["In", 0.7526, 0.0272, 0.0174], ["In", 0.5017, 0.7917, 0.9912], ["In", 0.7705, 0.4148, 0.9853], ["O", 0.2036, 0.9499, 0.6718], ["Hf", 0.1393, 0.3056, 0.7469], ["O", 0.8607, 0.2152, 0.6035], ["O", 0.1146, 0.8772, 0.9069], ["O", 0.6194, 0.8399, 0.9444], ["O", 0.9534, 0.3048, 0.7311], ["Sc", 0.6982, 0.1022, 0.7916], ["Hf", 0.3404, 0.4894, 0.7846], ["O", 0.4772, 0.7934, 0.7428], ["O", 0.9952, 0.1178, 0.9065], ["O", 0.5026, 0.2788, 0.707], ["O", 0.2784, 0.7302, 0.5828], ["O", 0.8755, 0.1447, 0.7874], ["O", 0.9949, 0.9283, 0.7058], ["O", 0.1319, 0.1255, 0.9781], ["Hf", 0.4321, 0.0499, 0.851], ["Hf", 0.5399, 0.1249, 0.6838], ["Sc", 0.77, 0.0974, 0.5745], ["Sc", 0.536, 0.2015, 0.5637], ["O", 0.3112, 0.4551, 0.8484], ["O", 0.5209, 0.4884, 0.7776], ["O", 0.3371, 0.1752, 0.8759], ["O", 0.6621, 0.6702, 0.7478], ["O", 0.1998, 0.067, 0.597], ["Sc", 0.1503, 0.8957, 0.7373], ["Hf", 0.8541, 0.2124, 0.9191], ["O", 0.0376, 0.528, 0.8968], ["Sc", 0.6836, 0.6531, 0.5688], ["Sc", 0.9968, 0.1291, 0.8343], ["O", 0.057, 0.2972, 0.5699], ["O", 0.9987, 0.6001, 0.7285], ["O", 0.7364, 0.9294, 0.7891], ["O", 0.5863, 0.592, 0.6163], ["O", 0.9492, 0.4085, 0.6365], ["Sc", 0.072, 0.8278, 0.6535], ["O", 0.73, 0.3264, 0.6795], ["O", 0.9072, 0.3038, 0.9718], ["Hf", 0.6574, 0.5724, 0.8081], ["O", 0.8821, 0.3787, 0.5042], ["O", 0.1684, 0.5294, 0.7721], ["O", 0.2157, 0.4539, 0.5749], ["Sc", 0.8991, 0.3764, 0.5676], ["Sc", 0.6287, 0.881, 0.737], ["O", 0.4321, 0.7302, 0.6649], ["O", 0.1271, 0.644, 0.9726], ["O", 0.1018, 0.5614, 0.6401], ["O", 0.9142, 0.0465, 0.5461], ["O", 0.889, 0.7274, 0.7774], ["Sc", 0.3765, 0.3953, 0.686], ["O", 0.3752, 0.5134, 0.6337], ["O", 0.8782, 0.8534, 0.5036], ["O", 0.4406, 0.5403, 0.5472], ["Sc", 0.9333, 0.9347, 0.9166], ["O", 0.3895, 0.92, 0.6135], ["O", 0.9444, 0.7796, 0.946], ["Sc", 0.9758, 0.0817, 0.7361], ["Sc", 0.0543, 0.392, 0.8628], ["O", 0.5498, 0.9402, 0.6739], ["O", 0.1477, 0.0666, 0.8531], ["Hf", 0.5585, 0.9358, 0.6043], ["Sc", 0.3777, 0.8945, 0.6829], ["O", 0.1686, 0.3063, 0.9032], ["Hf", 0.3788, 0.4077, 0.5807], ["O", 0.7731, 0.4924, 0.5878], ["O", 0.0684, 0.2075, 0.6446], ["Hf", 0.1138, 0.8975, 0.8374], ["Hf", 0.6603, 0.451, 0.6364], ["O", 0.2972, 0.9078, 0.8489], ["O", 0.5577, 0.7784, 0.5794], ["O", 0.6225, 0.0984, 0.9784], ["O", 0.0958, 0.9002, 0.5406], ["O", 0.7582, 0.8329, 0.7022], ["O", 0.3054, 0.3405, 0.755], ["O", 0.5417, 0.3504, 0.6021], ["O", 0.3423, 0.5538, 0.7202], ["O", 0.337, 0.8462, 0.9803], ["Hf", 0.1768, 0.1353, 0.9109], ["O", 0.0419, 0.7378, 0.5961], ["Hf", 0.919, 0.6014, 0.6202], ["O", 0.831, 0.7207, 0.5824], ["O", 0.3538, 0.6536, 0.8115], ["O", 0.588, 0.1208, 0.6199], ["O", 0.7223, 0.1448, 0.8851], ["O", 0.1675, 0.4035, 0.6921], ["Hf", 0.031, 0.6319, 0.7928], ["O", 0.1186, 0.1282, 0.5155], ["O", 0.5066, 0.3526, 0.8789], ["O", 0.2915, 0.2951, 0.6362], ["Hf", 0.1248, 0.3809, 0.6244], ["O", 0.7004, 0.2787, 0.7918], ["O", 0.1599, 0.7817, 0.79], ["O", 0.3837, 0.283, 0.9599], ["O", 0.7261, 0.4469, 0.8424], ["O", 0.0031, 0.741, 0.8492], ["O", 0.1384, 0.6355, 0.506], ["O", 0.7575, 0.8976, 0.8846], ["O", 0.0741, 0.2805, 0.8068], ["Hf", 0.0479, 0.13, 0.5776], ["O", 0.9068, 0.2866, 0.8615], ["O", 0.8271, 0.0375, 0.9528], ["Sc", 0.2598, 0.9051, 0.5681], ["Hf", 0.6525, 0.3039, 0.8622], ["Sc", 0.6268, 0.3781, 0.7358], ["Hf", 0.8866, 0.2669, 0.668], ["Hf", 0.4303, 0.6693, 0.6056], ["O", 0.5402, 0.6151, 0.8579], ["O", 0.1422, 0.1515, 0.722], ["Hf", 0.1585, 0.5807, 0.7036], ["O", 0.6876, 0.2103, 0.5351], ["O", 0.1761, 0.748, 0.6988], ["O", 0.3113, 0.9298, 0.7504], ["O", 0.3374, 0.8812, 0.511], ["O", 0.2835, 0.0177, 0.9348], ["Sc", 0.5871, 0.7811, 0.8765], ["O", 0.0635, 0.9932, 0.7836], ["Hf", 0.9405, 0.8565, 0.5646], ["O", 0.9901, 0.5283, 0.5617], ["O", 0.6193, 0.0645, 0.737], ["O", 0.6571, 0.6406, 0.5055], ["O", 0.4336, 0.7518, 0.9082], ["Hf", 0.6625, 0.002, 0.923], ["Sc", 0.1501, 0.6171, 0.57], ["O", 0.5576, 0.139, 0.8285], ["Hf", 0.35, 0.3383, 0.9015], ["O", 0.5031, 0.8798, 0.8271], ["O", 0.5369, 0.0262, 0.5466], ["O", 0.3834, 0.2683, 0.5392], ["O", 0.9269, 0.7373, 0.6655], ["O", 0.9788, 0.9523, 0.6191], ["O", 0.8571, 0.1031, 0.6879], ["Hf", 0.3692, 0.8169, 0.7936], ["O", 0.2292, 0.6981, 0.8905], ["O", 0.5585, 0.4836, 0.6905], ["Hf", 0.2212, 0.119, 0.6592], ["O", 0.9649, 0.4842, 0.8132], ["Hf", 0.3747, 0.6047, 0.8778], ["O", 0.7891, 0.567, 0.6667], ["Hf", 0.8253, 0.6738, 0.7162], ["Hf", 0.8317, 0.8332, 0.826], ["Sc", 0.8495, 0.9393, 0.6642], ["O", 0.5033, 0.0007, 0.9028], ["Hf", 0.0656, 0.6849, 0.9104], ["O", 0.9467, 0.9536, 0.8512], ["Hf", 0.2942, 0.8535, 0.9158], ["Sc", 0.5014, 0.6357, 0.7135], ["O", 0.721, 0.7116, 0.8403], ["O", 0.3789, 0.0874, 0.682], ["Hf", 0.8647, 0.3523, 0.7897], ["O", 0.7674, 0.473, 0.7599], ["O", 0.7424, 0.9513, 0.6077], ["O", 0.3404, 0.5052, 0.9313], ["O", 0.7276, 0.3393, 0.9249]]}, "structure_after_r2scan": {"lattice_angstrom": [[11.81, 0.0, 0.0], [0.0, 11.81, 0.0], [0.0, 0.0, 30.846]], "sites_fractional": [["In", 0.0049, 0.9961, 0.4828], ["In", 0.2423, 0.2285, 0.4897], ["In", 0.0057, 0.5079, 0.4869], ["In", 0.2313, 0.7594, 0.4762], ["In", 0.4731, 0.9705, 0.484], ["In", 0.7596, 0.271, 0.4744], ["In", 0.514, 0.5455, 0.4821], ["In", 0.7614, 0.7526, 0.4675], ["P", 0.1332, 0.3735, 0.4395], ["P", 0.3745, 0.1212, 0.436], ["P", 0.1173, 0.8831, 0.4267], ["P", 0.3719, 0.6366, 0.4319], ["P", 0.6122, 0.387, 0.4347], ["P", 0.8761, 0.1254, 0.4331], ["P", 0.6187, 0.8807, 0.4318], ["P", 0.8855, 0.615, 0.4289], ["In", 0.0051, 0.2535, 0.3869], ["In", 0.2528, 0.0034, 0.3833], ["In", 0.9996, 0.7489, 0.382], ["In", 0.2499, 0.4973, 0.3865], ["In", 0.4971, 0.2494, 0.3858], ["In", 0.7514, 0.0047, 0.3841], ["In", 0.5002, 0.7519, 0.3826], ["In", 0.748, 0.4977, 0.3839], ["P", 0.125, 0.125, 0.335], ["P", 0.375, 0.375, 0.335], ["P", 0.125, 0.625, 0.335], ["P", 0.375, 0.875, 0.335], ["P", 0.625, 0.125, 0.335], ["P", 0.875, 0.375, 0.335], ["P", 0.625, 0.625, 0.335], ["P", 0.875, 0.875, 0.335], ["In", 0.0, 0.0, 0.2871], ["In", 0.25, 0.25, 0.2871], ["In", 0.0, 0.5, 0.2871], ["In", 0.25, 0.75, 0.2871], ["In", 0.5, 0.0, 0.2871], ["In", 0.75, 0.25, 0.2871], ["In", 0.5, 0.5, 0.2871], ["In", 0.75, 0.75, 0.2871], ["P", 0.125, 0.375, 0.2393], ["P", 0.375, 0.125, 0.2393], ["P", 0.125, 0.875, 0.2393], ["P", 0.375, 0.625, 0.2393], ["P", 0.625, 0.375, 0.2393], ["P", 0.875, 0.125, 0.2393], ["P", 0.625, 0.875, 0.2393], ["P", 0.875, 0.625, 0.2393], ["In", 0.0, 0.25, 0.1914], ["In", 0.25, 0.0, 0.1914], ["In", 0.0, 0.75, 0.1914], ["In", 0.25, 0.5, 0.1914], ["In", 0.5, 0.25, 0.1914], ["In", 0.75, 0.0, 0.1914], ["In", 0.5, 0.75, 0.1914], ["In", 0.75, 0.5, 0.1914], ["P", 0.125, 0.125, 0.1436], ["P", 0.375, 0.375, 0.1436], ["P", 0.125, 0.625, 0.1436], ["P", 0.375, 0.875, 0.1436], ["P", 0.625, 0.125, 0.1436], ["P", 0.875, 0.375, 0.1436], ["P", 0.625, 0.625, 0.1436], ["P", 0.875, 0.875, 0.1436], ["In", 0.0043, 0.9925, 0.0976], ["In", 0.2517, 0.2532, 0.0951], ["In", 0.0002, 0.4996, 0.093], ["In", 0.2552, 0.7474, 0.0919], ["In", 0.5033, 0.995, 0.0973], ["In", 0.7454, 0.2553, 0.097], ["In", 0.4987, 0.5029, 0.0914], ["In", 0.7543, 0.7403, 0.0934], ["P", 0.1475, 0.3958, 0.0444], ["P", 0.3704, 0.1134, 0.0513], ["P", 0.1152, 0.8674, 0.0452], ["P", 0.392, 0.6376, 0.0383], ["P", 0.6161, 0.3604, 0.0417], ["P", 0.8857, 0.1332, 0.0552], ["P", 0.63, 0.8748, 0.0481], ["P", 0.856, 0.5947, 0.0392], ["In", 0.0277, 0.2459, 0.0109], ["In", 0.2426, 0.0033, 0.0013], ["In", 0.996, 0.723, 0.0028], ["In", 0.2535, 0.533, 0.9874], ["In", 0.4891, 0.2216, 0.9976], ["In", 0.7404, 0.0309, 0.0121], ["In", 0.5015, 0.7926, 0.987], ["In", 0.7609, 0.4177, 0.9843], ["O", 0.1967, 0.9476, 0.6677], ["Hf", 0.133, 0.3018, 0.7441], ["O", 0.856, 0.2146, 0.6], ["O", 0.1172, 0.8817, 0.9048], ["O", 0.6211, 0.8492, 0.9416], ["O", 0.9448, 0.2973, 0.7275], ["Sc", 0.6887, 0.0989, 0.7902], ["Hf", 0.3314, 0.4942, 0.7819], ["O", 0.4656, 0.7962, 0.7384], ["O", 0.9923, 0.1248, 0.9089], ["O", 0.4912, 0.2788, 0.7023], ["O", 0.274, 0.7291, 0.5772], ["O", 0.8638, 0.1512, 0.7865], ["O", 0.9872, 0.933, 0.7034], ["O", 0.1259, 0.1324, 0.9776], ["Hf", 0.42, 0.0569, 0.8477], ["Hf", 0.5333, 0.1242, 0.6811], ["Sc", 0.763, 0.0963, 0.5717], ["Sc", 0.5306, 0.2025, 0.5614], ["O", 0.3132, 0.46, 0.8457], ["O", 0.5116, 0.493, 0.7731], ["O", 0.3299, 0.1832, 0.8737], ["O", 0.6529, 0.6732, 0.7457], ["O", 0.1932, 0.0684, 0.5938], ["Sc", 0.1423, 0.9027, 0.7349], ["Hf", 0.8461, 0.2154, 0.9188], ["O", 0.0653, 0.5615, 0.8656], ["Sc", 0.6788, 0.6528, 0.5661], ["Sc", 0.9841, 0.1341, 0.8345], ["O", 0.051, 0.2991, 0.5669], ["O", 0.9881, 0.5953, 0.729], ["O", 0.7434, 0.9312, 0.781], ["O", 0.5781, 0.5909, 0.6119], ["O", 0.9407, 0.4083, 0.6336], ["Sc", 0.0644, 0.8275, 0.6519], ["O", 0.7205, 0.3247, 0.6756], ["O", 0.8994, 0.31, 0.9706], ["Hf", 0.651, 0.5756, 0.8048], ["O", 0.8775, 0.3791, 0.5013], ["O", 0.1598, 0.5352, 0.7721], ["O", 0.2085, 0.4533, 0.5724], ["Sc", 0.8912, 0.3768, 0.5652], ["Sc", 0.6227, 0.8795, 0.7341], ["O", 0.4243, 0.7289, 0.6619], ["O", 0.1133, 0.6288, 0.9639], ["O", 0.0946, 0.5611, 0.6382], ["O", 0.9085, 0.0455, 0.5437], ["O", 0.8795, 0.7218, 0.777], ["Sc", 0.368, 0.3985, 0.6825], ["O", 0.3684, 0.5143, 0.63], ["O", 0.8755, 0.8533, 0.5006], ["O", 0.4332, 0.5396, 0.5431], ["Sc", 0.9496, 0.948, 0.9191], ["O", 0.385, 0.9165, 0.6101], ["O", 0.9449, 0.7836, 0.9409], ["Sc", 0.9617, 0.0851, 0.7345], ["Sc", 0.0498, 0.3933, 0.8551], ["O", 0.5454, 0.9402, 0.6708], ["O", 0.1372, 0.0771, 0.8529], ["Hf", 0.5541, 0.9355, 0.6017], ["Sc", 0.3728, 0.8944, 0.6805], ["O", 0.1605, 0.3188, 0.8996], ["Hf", 0.3726, 0.4094, 0.5774], ["O", 0.7652, 0.4914, 0.5849], ["O", 0.0602, 0.2068, 0.6415], ["Hf", 0.1091, 0.909, 0.8353], ["Hf", 0.6522, 0.4525, 0.634], ["O", 0.2926, 0.9221, 0.8448], ["O", 0.5535, 0.7788, 0.576], ["O", 0.611, 0.1064, 0.9733], ["O", 0.0912, 0.8957, 0.5368], ["O", 0.7505, 0.8289, 0.6981], ["O", 0.2962, 0.3427, 0.7531], ["O", 0.5349, 0.3513, 0.5985], ["O", 0.331, 0.5549, 0.7173], ["O", 0.3388, 0.855, 0.9769], ["Hf", 0.1707, 0.1481, 0.9108], ["O", 0.0377, 0.7382, 0.5944], ["Hf", 0.9125, 0.6005, 0.6186], ["O", 0.8273, 0.7196, 0.5797], ["O", 0.3489, 0.659, 0.8082], ["O", 0.5838, 0.121, 0.6172], ["O", 0.7171, 0.152, 0.8824], ["O", 0.1546, 0.404, 0.691], ["Hf", 0.0187, 0.6239, 0.797], ["O", 0.1106, 0.1281, 0.5127], ["O", 0.5018, 0.3559, 0.8776], ["O", 0.2814, 0.2965, 0.6347], ["Hf", 0.1179, 0.3809, 0.6224], ["O", 0.6838, 0.2768, 0.7867], ["O", 0.1664, 0.7991, 0.7889], ["O", 0.3705, 0.2891, 0.9579], ["O", 0.7208, 0.4444, 0.8365], ["O", 0.9974, 0.761, 0.8447], ["O", 0.1321, 0.6337, 0.5038], ["O", 0.7137, 0.9127, 0.8695], ["O", 0.0704, 0.2805, 0.8045], ["Hf", 0.0401, 0.1322, 0.5752], ["O", 0.9055, 0.2874, 0.8619], ["O", 0.8145, 0.0357, 0.9475], ["Sc", 0.2536, 0.9057, 0.5661], ["Hf", 0.6457, 0.3059, 0.8599], ["Sc", 0.612, 0.3778, 0.7331], ["Hf", 0.8771, 0.2662, 0.6647], ["Hf", 0.4248, 0.6721, 0.6025], ["O", 0.5355, 0.6183, 0.8523], ["O", 0.1341, 0.1476, 0.7194], ["Hf", 0.1437, 0.5817, 0.7035], ["O", 0.6825, 0.2108, 0.5323], ["O", 0.1621, 0.749, 0.6987], ["O", 0.3055, 0.9373, 0.7448], ["O", 0.3319, 0.8856, 0.5088], ["O", 0.2741, 0.0275, 0.9336], ["Sc", 0.5841, 0.7898, 0.8702], ["O", 0.0477, 0.9973, 0.783], ["Hf", 0.9359, 0.855, 0.5623], ["O", 0.9832, 0.5285, 0.5594], ["O", 0.6065, 0.064, 0.7358], ["O", 0.6539, 0.6404, 0.5025], ["O", 0.4396, 0.7536, 0.9071], ["Hf", 0.647, 0.0072, 0.9175], ["Sc", 0.1439, 0.6165, 0.5685], ["O", 0.5522, 0.1406, 0.829], ["Hf", 0.3441, 0.3469, 0.899], ["O", 0.496, 0.886, 0.8209], ["O", 0.5348, 0.0263, 0.5442], ["O", 0.377, 0.2671, 0.5368], ["O", 0.9231, 0.7334, 0.6646], ["O", 0.9717, 0.9507, 0.6166], ["O", 0.8458, 0.1027, 0.685], ["Hf", 0.3579, 0.8237, 0.7894], ["O", 0.2368, 0.7155, 0.8882], ["O", 0.5476, 0.4851, 0.687], ["Hf", 0.2133, 0.1175, 0.6563], ["O", 0.945, 0.4745, 0.8071], ["Hf", 0.373, 0.6118, 0.8743], ["O", 0.7806, 0.5675, 0.6639], ["Hf", 0.8197, 0.6714, 0.7147], ["Hf", 0.8262, 0.8388, 0.8238], ["Sc", 0.8417, 0.9389, 0.6619], ["O", 0.4796, 0.9906, 0.9001], ["Hf", 0.073, 0.6985, 0.9038], ["O", 0.9331, 0.9626, 0.8549], ["Hf", 0.3078, 0.8685, 0.9122], ["Sc", 0.4909, 0.6363, 0.712], ["O", 0.7198, 0.712, 0.8378], ["O", 0.3731, 0.0862, 0.6761], ["Hf", 0.8467, 0.3499, 0.7838], ["O", 0.7549, 0.471, 0.7533], ["O", 0.7372, 0.9498, 0.6044], ["O", 0.3367, 0.5127, 0.928], ["O", 0.7219, 0.3446, 0.9226]]}, "definitions": "The barrier for holes is the channel's valence edge less the insulator's, and that for electrons is the insulator's conduction edge less the channel's. By our own rule, the glass's valence edge passes over one filled level for every 20 anions, which in oxides usually puts it 0.2 to 0.7 eV under the highest, and with nitrogen can put it further. Its conduction edge passes over up to as many empty levels that are spread over fewer than ten atoms.", "run_times": ["r²SCAN and HSE06 on the channel's crystal in our DFT code (8 atoms): 28 s on 16 vCPUs (AMD EPYC).", "melt, quench and vibrations of the glass with PET-MAD, 6 runs (98 atoms): 1,134 to 1,281 s each on 4 vCPUs (Intel Xeon).", "r²SCAN relaxation of the glass in our DFT code, 6 runs (98 atoms): 154 to 332 s each on 16 vCPUs (AMD EPYC, Intel Xeon).", "levels of the glass in our DFT code, once with HSE06 and twice with dielectric-dependent PBE0, 6 runs (98 atoms): 350 to 711 s each on 16 vCPUs (AMD EPYC, Intel Xeon).", "melt and quench of the insulator on the channel with PET-MAD, 10 runs (240 atoms): 952 to 1,344 s each on 16 vCPUs (AMD EPYC, Intel Xeon).", "r²SCAN relaxation of the stack in our DFT code, 10 runs (240 atoms): 275 to 508 s each on 16 vCPUs (AMD EPYC, Intel Xeon)."]}